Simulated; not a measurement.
{"formula": "Au2SiTe4", "space_group": "I-42m", "property": "electric field gradients and quadrupole couplings", "method": {"name": "r²SCAN+rVV10", "program": "dft", "known_error": "These runs use's own PAW data, which differ from the ground state's."}, "notes": ["The gradients are for atoms at rest. Vzz is the tensor's principal value of largest size. A coupling is the size of eQVzz/h, for the isotope's tabulated quadrupole moment Q (Stone, IAEA, INDC(NDS)-0833, 2021).", "Spin–orbit coupling is left out, which can move the gradients at and beside Au and Te. In our tests it moved some heavy elements' by next to nothing, and Bi's in Bi₂Se₃ by over half."], "caution": "Some of these results are doubtful; see the notes after them.", "values": {"sites": {"Au": {"Vzz_1e21_V_per_m2": -7.08, "asymmetry": 0.0, "Vzz_axis": "along c", "isotope": "197Au", "quadrupole_coupling_size_MHz": 93.6, "highest_NQR_line_MHz": 46.8}, "Si": {"Vzz_1e21_V_per_m2": -0.1, "asymmetry": 0.0}, "Te": {"Vzz_1e21_V_per_m2": -26.2, "asymmetry": 0.84}}}, "structure": {"cell": {"a": 5.834, "c": 12.076}, "sites": [["Au", "4d", 0, 0.5, 0.25], ["Si", "2a", 0, 0, 0], ["Te", "8i", 0.2358, 0.2358, 0.3926]], "relaxed_in": "r²SCAN+rVV10", "starting_structure": "a calculated one from the Alexandria database"}, "ground_state": {"method": "r²SCAN+rVV10", "program": "dft", "energy_above_hull_meV_per_atom": 104, "magnetic_order": "none"}, "notes_on_the_results": {"notes": ["By Löwdin's projections in the DFT code, Au's d orbitals hold 9.69 electrons, and dxy + dx²−y² − (dxz + dyz)/2 − dz² is +0.06, with z along the axis of Vzz. These counts move charge from anions to cations, so they compare only between sites with like neighbours, and to about 0.03 electron. A positive imbalance makes Vzz more positive, but uneven p orbitals, which aren't counted, often outweigh it.", "The gradient at Au is less sure than the known error says. Those of linear gold(I) were 11 to 38% too small, and those of square-planar gold(III) up to 1.9 mm/s off, most of all where the measured one is near zero.", "At Si and Te, a coarser mesh of k-points may change the gradient by up to a quarter, or by 0.04 × 10²¹ V/m² where it is small.", "Where the asymmetry is near 1, Vzz's sign and axis say little."]}, "run_times": {"this_property": ["r²SCAN+rVV10 single point with electric field gradients (7 atoms, 2,025 k-points): 2.5 min on 4 vCPUs (Intel Xeon).", "r²SCAN+rVV10 single point with electric field gradients on a coarser k-mesh as a check (7 atoms, 972 k-points): 60 s on 4 vCPUs (Intel Xeon).", "r²SCAN+rVV10 single point (7 atoms, 432 k-points): 16 s on 4 vCPUs (AMD EPYC).", "Together these used 15 vCPU-minutes."]}}